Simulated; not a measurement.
{"formula": "Mg3Rh4Sb", "space_group": "R-3m", "property": "relaxed structure and formation energy", "method": {"name": "r²SCAN", "program": "dft", "known_error": "On alloys and other crystals with few anions or none in our tests, it missed measured formation enthalpies by 0.05 eV per atom and volumes by 1.5% on average. Its competing phases and elements may have used one too. Put on one zero, their energies agreed within 0.13 meV per atom in nine of ten, but about one magnetic run in fifty ended in another state."}, "notes": ["A learned potential took the relaxation's first steps, and DFT finished it. No distortion of lower symmetry was looked for, except any that an order of spins or orbitals brings, so the crystal may be unstable against one.", "The values with spin–orbit coupling rest on a further run, with no atom moved. All the others leave it out.", "The hull is built from a list of measured and predicted phases of these elements, in the same method. Most of those were relaxed by a learned potential and then loosely by DFT, which in a few left the potential's cell as it was.", "In our tests the cohesive energies of 22 transition metals missed by 0.4 eV per atom on average, and a compound carries its elements' errors in proportion.", "The states at the Fermi level are averaged over about 0.1 eV.", "A label such as Mg1 counts that element's sites, in the structure's order.", "The formation energy is relative to hcp Mg, fcc Rh and rhombohedral Sb."], "values": {"formation_energy_eV_per_atom": -0.635, "energy_above_hull_meV_per_atom": 14, "cohesive_energy_eV_per_atom": 4.32, "band_gap_eV": 0.0, "states_at_fermi_level_per_eV_per_atom": 0.22, "unenhanced_sommerfeld_coefficient_mJ_per_K2_per_mol_of_atoms": 0.53, "density_g_per_cm3": 8.32, "volume_Å3_per_atom": 15.13, "magnetic_order": "none", "formation_energy_with_spin_orbit_eV_per_atom": -0.63, "band_gap_with_spin_orbit_eV": 0.0, "states_at_fermi_level_with_spin_orbit_per_eV_per_atom": 0.22, "dimensions_of_bonding": 3, "is_polar": false, "nearest_neighbours_Å": {"Rh–Sb": 2.63, "Mg–Rh": 2.65}, "neighbours": {"Mg1": "8 Rh (6 at 2.72 and 2 at 2.75 Å) and 6 Mg at 3.06 Å", "Mg2": "8 Rh (4 at 2.65, 1 at 2.74 and 3 at 2.76 Å) and 3 Mg at 3.06 Å", "Rh1": "3 Sb at 2.68 Å, 5 Mg (1 at 2.74, 1 at 2.75 and 3 at 2.76 Å) and 6 Rh (3 at 3.05 and 3 at 3.11 Å)", "Rh2": "1 Sb at 2.63 Å, 7 Mg (4 at 2.65 and 3 at 2.72 Å) and 6 Rh (3 at 3.11 and 3 at 3.19 Å)", "Sb": "8 Rh (2 at 2.63 and 6 at 2.68 Å) [cube]"}, "shortest_distances_of_other_pairs_Å": {"Mg–Sb": 3.18}, "lowest_mixture_of_other_formulas": [{"formula": "Mg5Rh6Sb", "space_group": "Immm", "share_of_atoms": 0.5, "formation_energy_eV_per_atom": -0.602, "structure_is_from": "Alexandria"}, {"formula": "Mg2Rh3Sb", "space_group": "P-3m1", "share_of_atoms": 0.5, "formation_energy_eV_per_atom": -0.637, "structure_is_from": "OQMD"}], "energy_above_that_mixture_meV_per_atom": -16}, "structure": {"cell": {"a": 4.41, "c": 21.556}, "sites": [["Mg", "3a", 0, 0, 0], ["Mg", "6c", 0, 0, 0.2549], ["Rh", "6c", 0, 0, 0.1278], ["Rh", "6c", 0, 0, 0.378], ["Sb", "3b", 0, 0, 0.5]], "relaxed_in": "r²SCAN", "before_relaxation": {"source": "a calculated one from the Alexandria database", "space_group": "R-3m", "cell": {"a": 4.452, "c": 21.733}, "sites": [["Mg", "3a", 0, 0, 0], ["Mg", "6c", 0, 0, 0.2549], ["Rh", "6c", 0, 0, 0.1278], ["Rh", "6c", 0, 0, 0.378], ["Sb", "3b", 0, 0, 0.5]]}}, "notes_on_the_results": {"notes": ["The crystal lies 14 meV per atom above another structure of this formula, one from our own calculations in space group Im-3m. That structure has a formation energy of −0.649 eV per atom and 15.0 Å³ per atom, and is listed with 8 atoms in its primitive cell. On its own mesh of k-points, that structure's gap is zero in r²SCAN.", "The relaxed crystal is itself among the listed phases, one from Alexandria.", "No lower state came from starting with parallel spins."]}, "run_times": {"relaxation_and_ground_state": ["The learned potential PET-MAD, first guess at the structure, which DFT may not use (8 atoms): 25 s on 4 vCPUs (AMD EPYC).", "r²SCAN single point, 5 runs (8 atoms): from 7 s (256 k-points, light settings) to 18 s (256 k-points, spin-polarised, light settings) on 4 vCPUs (AMD EPYC), summing to 60 s.", "r²SCAN relaxation (8 atoms, 338 k-points, 4 steps): 17 s on 4 vCPUs (AMD EPYC).", "r²SCAN relaxation (8 atoms, 864 k-points, 4 steps): 13 s on 16 vCPUs (AMD EPYC).", "r²SCAN single point with band energies (8 atoms, 392 k-points, bands at 180 k-points): 16 s on 4 vCPUs (AMD EPYC).", "r²SCAN single point with density of states (8 atoms, 196 k-points, 1,568-point k-mesh for the density of states): 12 s on 4 vCPUs (AMD EPYC).", "r²SCAN+SOC single point with density of states (8 atoms, 196 k-points, 1,568-point k-mesh for the density of states): 26 s on 16 vCPUs (AMD EPYC).", "Together these used 19 vCPU-minutes."]}}